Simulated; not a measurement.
{"formula": "Na3Mn(BO3)(PO4)", "space_group": "P2_1/m", "property": "relaxed structure and formation energy", "method": {"name": "r²SCAN+U (U = 1.7 eV on Mn)", "program": "dft", "known_error": "On oxides and halides with a U in our tests, it missed measured formation enthalpies by 0.03 eV per atom and volumes by 1% on average. Its competing phases and elements may have used any of our builds. Put on one zero, their energies agreed within 0.13 meV per atom in nine of ten, but about one magnetic run in fifty ended in another state."}, "notes": ["A learned potential took the relaxation's first steps, and DFT finished it. No distortion of lower symmetry was looked for, except any that an order of spins or orbitals brings, so the crystal may be unstable against one.", "The hull is built from a list of measured and predicted phases of these elements, in the same method. Most of those were relaxed by a learned potential and then loosely by DFT, which in a few left the potential's cell as it was.", "The energies of the metals with a U, and of O₂, F₂ and Cl₂, each have a shift that is fitted to measured formation enthalpies.", "A label such as Na1 counts that element's sites, in the structure's order.", "Our list of phases has no other structure of this formula, so none was compared.", "The relaxed crystal is itself among the listed phases, one from the Materials Project.", "Its gap is called direct or indirect in the zone of the magnetic cell, which is twice as large as the crystal's primitive cell and folds its bands.", "In our tests on oxides, the gap in r²SCAN with a U missed measured ones by 0.5 eV on average, and was about as often too wide as too narrow.", "r²SCAN+U can choose the wrong magnetic order, or give one to a crystal that really has none."], "caution": "Some of these results are doubtful; see the notes after them.", "structure": {"cell": {"a": 5.111, "b": 6.934, "c": 8.669, "beta": 91.79}, "sites": [["Na", "2e", 0.23, 0.25, 0.078], ["Na", "4f", 0.2562, 0.508, 0.738], ["Mn", "2e", 0.7814, 0.25, 0.6623], ["B", "2e", 0.7238, 0.25, 0.9325], ["P", "2e", 0.2789, 0.25, 0.4172], ["O", "2e", 0.1255, 0.25, 0.5675], ["O", "2e", 0.5223, 0.25, 0.8194], ["O", "2e", 0.5767, 0.25, 0.4646], ["O", "2e", 0.6945, 0.25, 0.0842], ["O", "2e", 0.9642, 0.25, 0.8598], ["O", "4f", 0.2164, 0.0715, 0.319]], "relaxed_in": "r²SCAN+U (U = 1.7 eV on Mn)", "before_relaxation": {"source": "a calculated one from the Materials Project", "space_group": "P2_1/m", "cell": {"a": 5.208, "b": 7.021, "c": 8.8, "beta": 92.06}, "sites": [["Na", "2e", 0.2326, 0.25, 0.0796], ["Na", "4f", 0.2565, 0.5082, 0.7388], ["Mn", "2e", 0.7815, 0.25, 0.6611], ["B", "2e", 0.7249, 0.25, 0.9322], ["P", "2e", 0.2768, 0.25, 0.4183], ["O", "2e", 0.1261, 0.25, 0.5678], ["O", "2e", 0.5252, 0.25, 0.8194], ["O", "2e", 0.5724, 0.25, 0.4648], ["O", "2e", 0.6937, 0.25, 0.0825], ["O", "2e", 0.9634, 0.25, 0.8616], ["O", "4f", 0.2141, 0.072, 0.3205]]}}, "values": {"formation_energy_eV_per_atom": -2.409, "energy_above_hull_meV_per_atom": 11, "band_gap_eV": 2.11, "gap_is_direct": false, "least_direct_gap_eV": 2.12, "density_g_per_cm3": 3.0, "volume_Å3_per_atom": 11.81, "magnetic_order": "antiferromagnetic", "kind_of_order_is_decided_in_this_method": true, "net_moment_μB_per_formula_unit": 0.0, "dimensions_of_bonding": 3, "is_polar": false, "nearest_neighbours_Å": {"B–O": 1.33, "P–O": 1.53, "Mn–O": 1.92, "Na–O": 2.29}, "neighbours": {"Na1": "6 O (4 at 2.29 to 2.43 and 2 at 2.73 to 2.74 Å)", "Na2": "7 O at 2.29 to 2.79 Å", "Mn": "6 O (4 at 1.92 to 1.98 and 2 at 2.24 Å) [MnO₆ octahedron, uneven bonds, angles 72 to 105°]", "B": "3 O (1 at 1.33 and 2 at 1.40 Å)", "P": "4 O (2 at 1.53, 1 at 1.54 and 1 at 1.56 Å)", "O1 and O3": "1 P at 1.54 to 1.56 Å, 1 Mn at 1.96 to 1.98 Å (P–O–Mn 135 to 147°) and 2 Na at 2.40 to 2.59 Å", "O2": "1 B at 1.40 Å, 1 Mn at 1.93 Å (B–O–Mn 89°) and 3 Na (2 at 2.34 and 1 at 2.73 Å)", "O4": "1 B at 1.33 Å and 4 Na (2 at 2.29, 1 at 2.37 and 1 at 2.74 Å)", "O5": "1 B at 1.40 Å, 1 Mn at 1.92 Å (B–O–Mn 90°) and 3 Na (1 at 2.29 and 2 at 2.58 Å)", "O6": "1 P at 1.53 Å, 1 Mn at 2.24 Å and 3 Na (1 at 2.43, 1 at 2.49 and 1 at 2.79 Å)"}, "shortest_distances_of_other_pairs_Å": {"Mn–B": 2.37, "Na–B": 2.84, "Na–P": 2.94, "Na–Mn": 3.07, "Na–Na": 3.36}, "lowest_mixture_of_other_formulas": [{"formula": "Na3PO4", "space_group": "P-42_1c", "share_of_atoms": 0.352, "formation_energy_eV_per_atom": -2.445, "structure_is_from": "the Materials Project"}, {"formula": "Na3B7O12", "space_group": "P-1", "share_of_atoms": 0.242, "formation_energy_eV_per_atom": -2.628, "structure_is_from": "the Materials Project"}, {"formula": "NaMn2O4", "space_group": "Pnma", "share_of_atoms": 0.179, "formation_energy_eV_per_atom": -2.006, "structure_is_from": "the Materials Project"}, {"formula": "NaMnPO4", "space_group": "Pnma", "share_of_atoms": 0.179, "formation_energy_eV_per_atom": -2.485, "structure_is_from": "the Materials Project"}, {"formula": "Na4P2O7", "space_group": "P2_12_12_1", "share_of_atoms": 0.048, "formation_energy_eV_per_atom": -2.502, "structure_is_from": "the Materials Project"}], "energy_above_that_mixture_meV_per_atom": 11}, "notes_on_the_results": {"notes": ["Through its 6 O, Na1 shares edges with 6 Na, 2 B and 1 P, and corners with 2 Na (Na–O–Na 178°) and 4 Mn. Through its 7 O, Na2 shares faces with 1 Na and 1 Mn, edges with 4 Na, 1 Mn and 1 P, and corners with 2 Na, 1 Mn, 3 B and 2 P. Through its 6 O, Mn shares faces with 2 Na, edges with 2 Na and 1 B, and corners with 6 Na and 4 P. Through its 3 O, B shares edges with 2 Na and 1 Mn, and corners with 6 Na. Through its 4 O, P shares edges with 3 Na, and corners with 4 Na and 4 Mn.", "The formation energy is relative to bcc Na, Mn's fitted energy, α-rhombohedral B, black P (measured enthalpies usually start from red P or else from white P, which lies higher) and O₂'s fitted energy.", "Occupations of the d shells' natural orbitals, out of 1 for each spin, with U = 1.7 eV on Mn: Mn, majority 1.00 × 3, 0.99, 0.49 and minority 0.24, 0.12, 0.06 × 3.", "The electrons with a U may settle in several states, and this is the lowest that a search found in this cell."]}, "run_times": {"relaxation_and_ground_state": ["The learned potential PET-OMat, first guess at the structure, which DFT may not use (26 atoms): 11 s on 4 vCPUs (Intel Xeon).", "r²SCAN+U single point, 15 runs (spin-polarised): from 5 s (52 atoms, 12 k-points, light settings) to 33 s (52 atoms, 72 k-points) on 16 vCPUs, summing to 3.2 min.", "r²SCAN+U single point, 4 runs (26 atoms, 24 k-points, spin-polarised, light settings): 15 to 20 s each on 4 vCPUs (Intel Xeon), summing to 68 s.", "r²SCAN+U search for the lowest filling of the orbitals (26 atoms, 12 k-points, spin-polarised, light settings): 49 s on 4 vCPUs (Intel Xeon).", "r²SCAN+U search for the lowest filling of the orbitals (52 atoms, 9 k-points, spin-polarised, light settings): 23 s on 16 vCPUs (Intel Xeon).", "r²SCAN+U relaxation (26 atoms, 36 k-points, spin-polarised, 6 steps): 26 s on 16 vCPUs (Intel Xeon).", "r²SCAN+U single point with band energies, 3 runs (52 atoms, 72 k-points, spin-polarised): from 76 s (bands at 96 k-points) to 2.3 min (bands at 53 k-points) on 16 vCPUs, summing to 5.5 min.", "Together these used 2.7 vCPU-hours."]}}